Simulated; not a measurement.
{"formula": "Al4Sb3As", "space_group": "P-43m", "property": "a dopant's or impurity's charge states, levels and formation energy", "of": {"defect": "S on As's site"}, "series": ["Guests on As's site in Al4Sb3As (P-43m)", "S on As's site in different crystals"], "results": {"r²SCAN+rVV10": {"method": {"name": "r²SCAN+rVV10 supercell at one k-point, searched from several starting structures in PBEsol, corrected for its size, and set against HSE06's band edges, with the energies of the states that are stable or nearly so from a larger supercell of 96 atoms at four k-points", "program": "VASP 6.6.1 for the supercells and the alignment of the band edges, and our DFT code for the host's permittivities, gap in HSE06 and competing phases, with our own scripts for the search, the relaxations and the size correction", "known_error": "As it's run here, 16 levels of single donors were 0.12 eV from measured ones on average, or 39% of their mean depth. It gave no value for 4 more, which may be the harder ones. The tests of the method as it's run here weren't blind: the calculation, and our rules for which values count, were refined after results on those cases had been seen, though nothing was fitted to them. With earlier builds and no larger supercell, a blind test missed our pass mark on 20 donors, whose depths were 0.15 eV from measured ones on average (75% of the mean depth). Formation energies were checked only for 8 interstitial 3d metals in Si, and were 0.43 eV (16%) from measured ones on average, and mostly too low.", "formation_energies": "They are VASP's, all lowered by 0.05 eV, which is our DFT code's difference from it on single points at a charge of +1, each with its own elements. That is because VASP's PAW files here are lighter."}, "values": {"host_band_gap_in_HSE06_eV": 1.42, "stable_charges": [1, 0], "transition_levels": [{"charges": "+1/0", "rests_on": "a hydrogen-like model with r²SCAN's band mass", "above_valence_band_eV": 1.4, "below_conduction_band_eV": 0.02, "kind": "shallow donor"}], "formation_energy_with_fermi_level_at_valence_band_top_eV": {"+1": 0.01, "0": 1.42, "-1": 3.18}, "formation_energy_with_fermi_level_in_mid_gap_eV": 0.72, "growth_for_these_energies": {"favours_the_defect": "most", "chemical_potentials_from_elements_at_0_K_eV": {"S": -2.1, "As": -1.22}, "in_equilibrium_with": ["the phases into which the crystal would decompose, in its place", "elemental Al", "solid AlAs from the Materials Project", "solid Al₂S₃ from the Materials Project"]}}, "bader_charges": {"method": "Bader's partition of r²SCAN+rVV10's density in our DFT code, on VASP's structures and spins, in units of e. They are usually much smaller than formal charges.", "by_the_cell's_charge": {"+1": {"guest": -1.65, "atom_that_it_replaces": -2.03, "nearest_neighbours": [{"element": "Al", "count": 4, "mean_charge": 1.91, "in_the_perfect_crystal": 1.91}]}}}, "second_code": {"method": "Our DFT code repeated the stable states in r²SCAN+rVV10 as single points on VASP's structures and spins, with its own PAW files and its own energies of the elements. It then searched each for a lower electronic state, with the spin free and the atoms held. The structures, the band edges, any change in a larger supercell and any hydrogen-like estimate are taken from the first calculation, so those aren't checked.", "formation_energy_from_the_elements_in_mid_gap": {"VASP_eV": -0.11, "dft_eV": -0.16, "difference_as_percent": -45.9}, "search_by_charge": {"+1": "It found no state more than 0.05 eV lower."}}}, "HSE06": {"method": {"name": "HSE06 supercell at one k-point, with the atoms relaxed from where r²SCAN+rVV10 left them after a search in PBEsol, and corrected for its size, with r²SCAN+rVV10's changes of energy in a larger supercell of 96 atoms at four k-points", "program": "Our DFT code, after the semilocal runs in VASP 6.6.1, with our own scripts for the search, the relaxations and the size correction", "known_error": "As it's run here, 19 levels of single donors were 0.10 eV from measured ones on average, or 32% of their mean depth. It gave no value for 1 more, which may be the harder ones. The tests of the method as it's run here weren't blind: the calculation, and our rules for which values count, were refined after results on those cases had been seen, though nothing was fitted to them. With an earlier build of VASP, no larger supercell and the atoms held, a blind test missed our pass mark on 20 donors, whose depths were 0.13 eV from measured ones on average (59% of the mean depth)."}, "values": {"host_band_gap_eV": 1.42, "stable_charges": [1, 0], "transition_levels": [{"charges": "+1/0", "rests_on": "a hydrogen-like model with r²SCAN's band mass", "above_valence_band_eV": 1.4, "below_conduction_band_eV": 0.02, "kind": "shallow donor"}]}}, "DD-RSH-CAM": {"method": {"name": "DD-RSH-CAM supercell at one k-point, with the atoms relaxed from where r²SCAN+rVV10 left them after a search in PBEsol, and corrected for its size, with r²SCAN+rVV10's changes of energy in a larger supercell of 96 atoms at four k-points", "program": "Our DFT code, after the semilocal runs in VASP 6.6.1, with our own scripts for the search, the relaxations and the size correction", "known_error": "As it's run here, 20 levels of single donors were 0.15 eV from measured ones on average, or 50% of their mean depth, and mostly too deep. The tests of the method as it's run here weren't blind: the calculation, and our rules for which values count, were refined after results on those cases had been seen, though nothing was fitted to them. With an earlier build of VASP, no larger supercell and the atoms held, a blind test missed our pass mark on 17 donors, whose depths were 0.19 eV from measured ones on average (79% of the mean depth)."}, "values": {"host_band_gap_eV": 1.47, "stable_charges": [1, 0], "transition_levels": [{"charges": "+1/0", "rests_on": "a hydrogen-like model with r²SCAN's band mass", "above_valence_band_eV": 1.45, "below_conduction_band_eV": 0.02, "kind": "shallow donor"}]}}}, "agreement": "The functionals r²SCAN+rVV10, HSE06 and DD-RSH-CAM agree that this defect can turn positive (a donor level), and that it is stable at a charge of +1 and 0. A level counts here however deep it is, and needn't dope the crystal. The one level that can be compared is (+1/0): r²SCAN+rVV10, HSE06 and DD-RSH-CAM make it shallow by the same hydrogen-like model, and differ by under 1% of the gap. These results aren't independent: the hybrids start from r²SCAN+rVV10's structures and spins, or from each other's, and try no other charge, and r²SCAN+rVV10 takes HSE06's band edges.", "formation_energy_from_the_elements_in_mid_gap": {"about": "The guest comes from its element at 0 K, and any atom that it replaces returns to its own, so no compound limits their chemical potentials. The Fermi level is in the middle of HSE06's gap, and each method has its own lowest charge there. The elements have r²SCAN's structures and magnetic orders in each method, but for weak moments and moves worth under 0.05 eV, and any change that r²SCAN found in a larger supercell is added in each. Unless it's noted otherwise, the r²SCAN and rev-vdW-DF2 values are VASP's, shifted by our DFT code's difference from it on single points in r²SCAN. The HSE06 value comes from the same code and supercells as its levels, with no dispersion forces. The rev-vdW-DF2 value comes from single points in VASP on r²SCAN's structures and spins, at each charge within 0.5 eV of the lowest in r²SCAN. HSE06's and rev-vdW-DF2's formation energies haven't been checked against measurements.", "r²SCAN+rVV10": {"program": "VASP, shifted towards our DFT code", "charge": 1, "energy_eV": -0.16}, "HSE06": {"program": "our DFT code", "charge": 1, "energy_eV": -0.05, "by_charge_with_fermi_level_at_valence_band_top_eV": {"+1": -0.76}}, "rev-vdW-DF2": {"program": "VASP, shifted towards our DFT code", "charge": 1, "energy_eV": -0.28}, "agreement": {"on_the_sign": "too near zero to tell", "spread_eV": 0.23, "spread_as_percent_of_the_mean_size": 141}}, "explaining_quantities": {"about": "These are for the first supercell, and the charges that came out stable, except those whose energy is only an estimate. Each functional relaxes from the last one's structure, and stops once it's predicted to gain under 8 meV more (16 in r²SCAN, after its first step), so distances may be a few hundredths of an Å off its own minimum, or still the last one's. One k-point can split bonds that should be equal, by as much as 6% for a soft centre in a narrow gap, and so a splitting of that size doesn't show a real distortion. A guest's move off its site may be false too. Orbitals are Kohn–Sham ones at the supercell's one k-point, which misses the band edges, and count from that functional's own valence-band top with no correction for the cell's charge, so they aren't transition levels. The nearest atoms needn't all be bonded.", "host_band_edges_on_r²SCAN+rVV10's_structure_with_the_mean_potentials_aligned": {"r²SCAN+rVV10": {"valence_band_top_eV": 0.0, "conduction_band_bottom_eV": 1.13}, "HSE06": {"valence_band_top_eV": -0.26, "conduction_band_bottom_eV": 1.17}}, "host_static_permittivity_in_r²SCAN_principal_values": [11.3, 11.3, 11.3], "r²SCAN+rVV10": {"moments_and_shares": "within VASP's atomic spheres", "nearest_atoms_of_the_replaced_atom_Å": {"Al": [2.51, 2.51, 2.51, 2.51]}, "by_charge": {"+1": {"no_atom_moved_in_this_functional": true, "nearest_atoms_Å": {"Al": [2.49, 2.5, 2.5, 2.52]}, "guest_off_its_site_Å": 0.01, "largest_move_of_a_host_atom_Å": 0.04, "the_cell's_moment_μB": 0, "highest_filled_orbital": {"eV": -0.55, "percent_on_the_guest": 0}, "lowest_empty_orbital": {"eV": 1.46, "percent_on_the_guest": 10}}}}, "HSE06": {"moments_and_shares": "Hirshfeld's and Voronoi's, in our DFT code", "nearest_atoms_of_the_replaced_atom_Å": {"Al": [2.51, 2.51, 2.51, 2.51]}, "by_charge": {"+1": {"no_atom_moved_in_this_functional": true, "nearest_atoms_Å": {"Al": [2.5, 2.51, 2.51, 2.53]}, "guest_off_its_site_Å": 0.01, "largest_move_of_a_host_atom_Å": 0.04, "the_cell's_moment_μB": 0, "highest_filled_orbital": {"eV": -0.59, "percent_on_the_guest": 0}, "lowest_empty_orbital": {"eV": 1.8, "percent_on_the_guest": 6}}}}, "DD-RSH-CAM": {"moments_and_shares": "Hirshfeld's and Voronoi's, in our DFT code", "nearest_atoms_of_the_replaced_atom_Å": {"Al": [2.51, 2.51, 2.51, 2.51]}, "by_charge": {"+1": {"no_atom_moved_in_this_functional": true, "nearest_atoms_Å": {"Al": [2.49, 2.5, 2.51, 2.53]}, "guest_off_its_site_Å": 0.01, "largest_move_of_a_host_atom_Å": 0.04, "the_cell's_moment_μB": 0, "highest_filled_orbital": {"eV": -0.59, "percent_on_the_guest": 0}, "lowest_empty_orbital": {"eV": 1.84, "percent_on_the_guest": 6}}}}}, "structure": {"host": {"relaxed_in": "r²SCAN+rVV10", "relaxed_by": "our DFT code", "cell": {"a": 6.035}, "sites": [["Al", "4e", 0.2401, 0.2401, 0.2401], ["Sb", "3c", 0, 0.5, 0.5], ["As", "1a", 0, 0, 0]], "starting_structure": "an ordered model of a disordered alloy, made by putting other elements into a structure from the Materials Project or the Crystallography Open Database and relaxing it with the learned potential PET-OMat"}, "defect_in_r²SCAN+rVV10": {"supercell_vectors_Å": [[-6.035, -6.035, 6.035], [-6.035, 6.035, 6.035], [-6.035, 0.0, -12.07]], "the_16_nearest_atoms_from_the_guest_by_charge_Å": {"+1": [["Al", 1.44, -1.43, -1.44], ["Al", -1.45, 1.44, -1.44], ["Al", -1.45, -1.44, 1.45], ["Al", 1.46, 1.45, 1.46], ["Sb", -0.03, -2.99, -3.0], ["Sb", 0.02, -2.99, 3.0], ["Sb", 0.01, 3.0, -3.0], ["Sb", 3.0, -2.99, 0.02], ["Sb", -3.01, -2.99, -0.02], ["Sb", -3.01, -0.02, -3.0], ["Sb", -3.01, 3.0, 0.02], ["Sb", -0.02, 3.01, 3.01], ["Sb", 3.01, -0.02, 3.01], ["Sb", 3.01, 0.02, -3.01], ["Sb", 3.01, 3.01, -0.02], ["Sb", -3.01, 0.02, 3.02]]}}}, "notes": {"on all the methods": ["Charges from +1 to −1 were calculated, in a supercell of 48 atoms whose images lie 10.5 Å apart. There, at one mean-value k-point, away from Γ, VASP relaxed 41 defect structures with PBEsol, and then, with r²SCAN+rVV10, the best at each charge that the defect held. A relaxation stops, often at its first step in the second functional, once it is predicted to gain under 4 meV more in the first or 8 meV in the second (16 after its first step), and that gain is counted. One that runs out of steps may have up to 50 meV left. The size correction (after Kumagai and Oba) uses a static permittivity of 11.3. Of the structures in PBEsol, 28 began from random distortions, at charges of +1, 0 and −1, and eight of these came to no usable end. Where PBEsol left other forms near the best there, the lowest few were relaxed in r²SCAN+rVV10 too. Last, three in PBEsol began from the best structure of a nearby charge. That stage found no clearly lower state that is counted.", "At a charge of −1 the extra electrons spread widely from each of the search's usual starting structures that settled in PBEsol, whose conduction band lies too low. So three distorted starting structures were relaxed again at a k-point where that band lies 0.26 eV higher. The lowest structure that kept those electrons localised was relaxed in r²SCAN+rVV10 at the usual k-point, and kept them there too.", "Only the nearest neighbours are listed, so longer bonds may be left out.", "Every value leaves out spin–orbit coupling, which in r²SCAN+rVV10 narrows the host's gap by 0.18 eV (16%).", "The host was relaxed with its symmetry kept. On a coarser k-mesh that both codes took, VASP's gap with the supercell's PAW files differs from our DFT code's in HSE06 by +0.018 eV (+1.3%), and in DD-RSH-CAM by +0.088 eV (+6.0%). The conduction-band bottom is set by our DFT code's gap, so depths below it from VASP's cells would change by as much against VASP's own.", "DD-RSH-CAM's share of exact exchange comes from the electronic permittivity in r²SCAN, and wasn't made self-consistent. Fitted to the screening in the random-phase approximation on r²SCAN's bands, its inverse range is 1.16 Å⁻¹.", "The search can still miss a lower structure. In 91 settled defects of a random sample, twelve further random starting structures at each charge that they held lowered the least energy at some Fermi level by over 0.1 eV in 11, in r²SCAN's first supercell. The median of those falls was 0.4 eV (17% of the gap), and the largest 1.9 eV. Counting unstable charges too, 27 of 424 states fell by over 0.1 eV. This record's values include no such further random structures.", "To scale any error here, 0.1 eV is 7% of this crystal's gap in HSE06. The tests and other runs of ours that the methods' notes cite mostly used earlier builds of the programs."], "on r²SCAN+rVV10": ["Aligned by the mean electrostatic potential, HSE06's valence-band top lies 0.26 eV below r²SCAN+rVV10's, and its conduction-band bottom 0.04 eV above r²SCAN+rVV10's, whose gap is 1.13 eV with the supercell's settings. Unless it is said below, a deep level stays put while those edges move, so its depth changes by that edge's shift.", "With r²SCAN+rVV10, VASP also relaxed the states that are stable or nearly so in a larger supercell, of 96 atoms whose images lie 14.8 Å apart, and corrected them likewise. That changed their energies by −0.01 eV at +1 and −0.02 eV at 0. In that cell they and the perfect crystal were last relaxed with four k-points in place of one, which by itself changed their energies by up to 0.01 eV, except that a state with a trapped or a widely spread carrier kept one, and takes that change from a state without it. The results include those changes, while the structures are the first cell's. Any other charge takes the change of the nearest one that was repeated. Counting from the valence-band top, the first cell alone gave (+1/0) shallow, about 0.021 eV from the conduction-band bottom by a hydrogen-like model.", "The level (+1/0) is shallow: no deeper state of its electron was found by a search that began in PBEsol, and a hydrogen-like model with a calculated band mass of 0.2 free-electron masses binds it by roughly 0.021 eV. No negative state was found to be stable in the gap (though the crossing (+1/−1) lies only 0.16 eV inside the conduction band).", "At a charge of +1, it has 4 Al at 2.49 to 2.52 Å, where As had 4 Al at 2.51 Å.", "At a charge of −1 it or the atoms near it can rearrange, but the best such structure that was found misses being stable by 0.34 eV where it comes nearest: it has 3 Al at 2.30 to 2.53 Å, where As had 4 Al at 2.51 Å (of which 1 Al is now 2.93 Å away), and lies 0.7 Å off the site, and 2 Al atoms have moved 0.7 to 0.8 Å off their sites.", "These energies put the crystal 26 meV per atom above its competing phases of other formulas, which is within the functional's error, so it is taken as level with them, which narrows the chemical potentials' range or fixes them.", "The chemical potentials rest on energies at 0 K in r²SCAN+rVV10, by our DFT code, of the elements, the host and any competing phases, each relaxed within its symmetry and searched for lower magnetic states in small cells. Those phases were picked from lists of known and predicted crystals by earlier calculations and learned potentials' estimates, so one may have been missed. Unmeasured cells that seem to be only the host with a little of the guest weren't counted."], "on HSE06": ["Our DFT code then relaxed the perfect cell and four of the defect's structures in HSE06, on the same lattice but without dispersion forces. The perfect cell's atoms moved by up to 0.01 Å, which gained 0.00 eV, and the defect's structures were given the same moves beforehand. The valence-band top and the gap of 1.42 eV are HSE06's by our DFT code for the crystal's own cell, whose atoms were relaxed likewise, but on a k-mesh and with its symmetry kept. That hardly changed the gap.", "At each structure's end our DFT code searched for a lower electronic state, with the net spin free. The atoms were held in that search, so it can miss a state that is lower only once they have moved. For the states that count it found none more than 0.03 eV lower.", "With r²SCAN+rVV10, VASP also relaxed the states that are stable or nearly so in a larger supercell, of 96 atoms whose images lie 14.8 Å apart, and corrected them likewise. That changed their energies by −0.01 eV at +1 and −0.02 eV at 0. In that cell they and the perfect crystal were last relaxed with four k-points in place of one, which by itself changed their energies by up to 0.01 eV, except that a state with a trapped or a widely spread carrier kept one, and takes that change from a state without it. HSE06 wasn't run in that cell, and its energies at those charges are given the same changes. Any other charge takes the change of the nearest one that was repeated.", "As the Fermi level rises through the gap, the defect's charge goes from +1 to 0. (+1/0) is shallow: no deeper state of its electron was found, and a hydrogen-like model with a calculated band mass of 0.2 free-electron masses binds it by roughly 0.021 eV. No negative state was found to be stable in the gap (though the crossing (+1/−1) lies only 0.14 eV inside the conduction band).", "Counting from the valence-band top, the study from r²SCAN+rVV10's energies, in the same gap, has (+1/0) shallow, about 0.021 eV from the conduction-band bottom by a hydrogen-like model.", "At a charge of +1, it has 4 Al at 2.50 to 2.53 Å, where As had 4 Al at 2.52 Å.", "At a charge of −1 it can rearrange, but the best such structure that was found misses being stable by 0.31 eV where it comes nearest: it has 3 Al at 2.31 to 2.54 Å, where As had 4 Al at 2.52 Å (of which 1 Al is now 2.94 Å away), and lies 0.7 Å off the site, and 2 Al atoms have moved 0.7 to 0.8 Å off their sites.", "The defect's own relaxation in HSE06 gained 0.00 eV at +1, 0.00 eV at 0 and 0.01 eV at −1.", "A shallow level's depth isn't the hybrid's own, since the model takes the mass and permittivity that the study in r²SCAN used."], "on DD-RSH-CAM": ["Our DFT code then relaxed the perfect cell and four of the defect's structures in DD-RSH-CAM, on the same lattice but without dispersion forces. The perfect cell's atoms hardly moved. The valence-band top and the gap of 1.47 eV are DD-RSH-CAM's by our DFT code for the crystal's own cell, whose atoms were relaxed likewise, but on a k-mesh and with its symmetry kept. That hardly changed the gap. DD-RSH-CAM's share of exact exchange falls from 100% at short range to 10% at long range, which is the inverse of the crystal's electronic permittivity, and is half way between at 0.4 Å.", "At each structure's end our DFT code searched for a lower electronic state, with the net spin free. The atoms were held in that search, so it can miss a state that is lower only once they have moved. For the states that count it found none more than 0.03 eV lower.", "With r²SCAN+rVV10, VASP also relaxed the states that are stable or nearly so in a larger supercell, of 96 atoms whose images lie 14.8 Å apart, and corrected them likewise. That changed their energies by −0.01 eV at +1 and −0.02 eV at 0. In that cell they and the perfect crystal were last relaxed with four k-points in place of one, which by itself changed their energies by up to 0.01 eV, except that a state with a trapped or a widely spread carrier kept one, and takes that change from a state without it. DD-RSH-CAM wasn't run in that cell, and its energies at those charges are given the same changes. Any other charge takes the change of the nearest one that was repeated.", "As the Fermi level rises through the gap, the defect's charge goes from +1 to 0. (+1/0) is shallow: no deeper state of its electron was found, and a hydrogen-like model with a calculated band mass of 0.2 free-electron masses binds it by roughly 0.021 eV. No negative state was found to be stable in the gap (though the crossing (+1/−1) lies only 0.11 eV inside the conduction band).", "Counting from the valence-band top, the study from r²SCAN+rVV10's energies, in HSE06's gap of 1.4 eV, has (+1/0) shallow, about 0.021 eV from the conduction-band bottom by a hydrogen-like model.", "At a charge of +1, it has 4 Al at 2.49 to 2.53 Å, where As had 4 Al at 2.51 Å.", "At a charge of −1 it can rearrange, but the best such structure that was found misses being stable by 0.23 eV where it comes nearest: it has 3 Al at 2.30 to 2.53 Å, where As had 4 Al at 2.51 Å (of which 1 Al is now 2.93 Å away), and lies 0.7 Å off the site, and 2 Al atoms have moved 0.7 to 0.8 Å off their sites.", "The defect's own relaxation in DD-RSH-CAM gained 0.00 eV at +1, 0.00 eV at 0 and 0.01 eV at −1.", "A shallow level's depth isn't the hybrid's own, since the model takes the mass and permittivity that the study in r²SCAN used."]}, "run_times": ["HSE06 single point, with a search for lower states, in our DFT code (48 atoms): 87 s on 8 vCPUs (AMD EPYC).", "HSE06 relaxation, with a search for lower states, in our DFT code (48 atoms): 15 s on one H200.", "HSE06 band edges of the host in our DFT code (8 atoms): 7 s on 16 vCPUs (AMD EPYC).", "HSE06 relaxation of the host's own cell in our DFT code (8 atoms): 12 s on 8 vCPUs (Intel Xeon).", "HSE06 band edges of the host in our DFT code (8 atoms): 7 s on 8 vCPUs (AMD EPYC).", "HSE06 relaxation, with a search for lower states, in our DFT code, 4 runs (48 atoms): 262 to 675 s each on 8 vCPUs (Intel Xeon).", "DD-RSH-CAM single point, with a search for lower states, in our DFT code (48 atoms): 124 s on 8 vCPUs (AMD EPYC).", "DD-RSH-CAM relaxation, with a search for lower states, in our DFT code, 5 runs (48 atoms): 78 to 760 s each on 8 vCPUs (AMD EPYC, Intel Xeon).", "DD-RSH-CAM band edges of the host in our DFT code (8 atoms): 8 s on 16 vCPUs (AMD EPYC).", "DD-RSH-CAM relaxation of the host's own cell in our DFT code (8 atoms): 22 s on 8 vCPUs (Intel Xeon).", "DD-RSH-CAM band edges of the host in our DFT code (8 atoms): 44 s on 8 vCPUs (Intel Xeon).", "HSE06 single point of a reference in our DFT code, 2 runs (2 to 32 atoms): 28 to 44 s each on 8 vCPUs (AMD EPYC).", "r²SCAN+rVV10 single point, with a search for lower states, in our DFT code, 2 runs (48 atoms): 47 to 94 s each on 8 vCPUs (Intel Xeon).", "r²SCAN+rVV10 single point of a reference in our DFT code, 2 runs (2 to 32 atoms): 6 to 8 s each on 8 vCPUs (AMD EPYC, Intel Xeon)."]}